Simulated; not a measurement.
{"material": "amorphous La₀.₈Mg₀.₂O₁.₄ on 4H-SiC", "family": "amorphous insulators on GaN and silicon carbide", "design": {"channel": "4H-SiC", "host": "La", "guest": "Mg", "share": 0.2, "nitrogen": 0}, "what": "one cell of amorphous La₀.₈Mg₀.₂O₁.₄", "formula": "La32Mg8O56", "method": "Quenched from the melt with the learned potential PET-MAD, which also gave the vibrations, and relaxed with its cell in r²SCAN (our DFT code). The gap with vibrations is from one snapshot, so its difference from the gap at rest is noisy. A gap is at Γ. It passes over one filled level for every 20 anions, and up to as many empty ones that are spread over fewer than ten atoms. The optical permittivity is from r²SCAN in VASP.", "check_against_measurements": {"summary": "Barriers for holes were compared with 18 photoemission values from three groups, mostly of simple oxides on GaN. A change of insulator within one group's values was 0.63 eV off, against 1.03 eV for predicting no change, but among the metal oxides alone it was hardly better than predicting no change. Barriers for electrons failed the same check (1.6 eV off, no better than no change), and oxynitrides, the interface's own dipole and the other properties are unchecked.", "properties": {"barrier for holes": {"bar": "missed, with an error in a change of 0.63 eV, where 0.5 was allowed and predicting no change gives 1.03", "least_change_taken_as_resolved": "0.65 eV"}}, "failed": {"barrier for electrons": "an error in a change of 1.63 eV, against a bar of 0.50 and 1.60 for predicting no change"}}, "known_limit": "Against 12 measured cases on GaN and SiC, ten of this method's conduction edges were within about 0.8 eV, as often high as low. MgO's was about 3 eV too low, and that of an oxide of Al and Ti 1.5 eV too high. So a change in the barrier for electrons between insulators was no better than predicting none.", "caveats": ["By our own rule, a cell is partly crystallised if its cations' strongest Bragg peak is over half a perfect crystal's. Glassy ones have 0.15 to 0.4 of it, and some lie between.", "The hybrid's gaps of these glasses can miss those of real films by about 2 eV either way. Silica's is 9.9 eV against a measured 8.9 (Afanas'ev and Stesmans, 2000), and MgO's barriers on GaN are 2.3 eV for holes and 0.1 for electrons, against a measured 1.2 and 2.8 (Supardan and colleagues, 2019)."], "quench_ps": 14.1, "partly_crystallised": false, "density_g_cm3": 5.564, "optical_permittivity_zz": 3.977, "gap_ev": {"r2scan": 3.691, "hse06": 4.653, "dielectric_dependent_pbe0": 5.399, "dielectric_dependent_pbe0_with_vibrations": 5.123}, "cations": {"La": {"anions_around": 6.062, "median_bond_angstrom": 2.44}, "Mg": {"anions_around": 4.625, "median_bond_angstrom": 2.009}}, "largest_force_left_ev_angstrom": 0.05, "structure_from_learned_potential": {"lattice_angstrom": [[11.767, 0.0, 0.0], [0.0, 11.767, 0.0], [0.0, 0.0, 11.767]], "sites_fractional": [["La", 0.3716, 0.4192, 0.2673], ["La", 0.859, 0.0738, 0.0651], ["O", 0.9929, 0.055, 0.5016], ["La", 0.5605, 0.1583, 0.4343], ["O", 0.6312, 0.9277, 0.77], ["O", 0.8015, 0.4021, 0.9098], ["O", 0.4982, 0.1379, 0.8828], ["La", 0.7541, 0.5932, 0.4001], ["O", 0.0854, 0.8414, 0.8268], ["La", 0.1269, 0.2881, 0.1072], ["O", 0.3978, 0.8222, 0.7305], ["O", 0.6701, 0.4924, 0.5692], ["La", 0.592, 0.8752, 0.3381], ["Mg", 0.9645, 0.4509, 0.5835], ["O", 0.3172, 0.4451, 0.4568], ["O", 0.3147, 0.3537, 0.7047], ["O", 0.8589, 0.102, 0.6956], ["O", 0.9733, 0.3836, 0.1995], ["O", 0.7014, 0.775, 0.4763], ["Mg", 0.7321, 0.3374, 0.5319], ["La", 0.4635, 0.9247, 0.8869], ["O", 0.3179, 0.9998, 0.0084], ["La", 0.153, 0.4753, 0.8006], ["O", 0.425, 0.8013, 0.4387], ["La", 0.5832, 0.6187, 0.0828], ["O", 0.5372, 0.4672, 0.9014], ["La", 0.0357, 0.9798, 0.3211], ["O", 0.7657, 0.1683, 0.9132], ["O", 0.0148, 0.1374, 0.208], ["Mg", 0.6543, 0.3588, 0.2525], ["La", 0.1942, 0.3006, 0.5385], ["La", 0.0519, 0.5249, 0.3279], ["La", 0.4258, 0.6237, 0.823], ["La", 0.3051, 0.182, 0.8021], ["O", 0.1934, 0.4665, 0.1809], ["O", 0.9072, 0.619, 0.2402], ["O", 0.6546, 0.72, 0.2386], ["La", 0.8904, 0.5016, 0.0599], ["O", 0.9282, 0.5888, 0.4923], ["O", 0.9898, 0.9111, 0.1351], ["O", 0.5328, 0.3475, 0.3702], ["La", 0.8364, 0.7899, 0.1662], ["La", 0.2716, 0.6298, 0.541], ["La", 0.7483, 0.5103, 0.7536], ["O", 0.0117, 0.0819, 0.9235], ["O", 0.1281, 0.4891, 0.5947], ["O", 0.2948, 0.5222, 0.9406], ["La", 0.4188, 0.1457, 0.0951], ["O", 0.2328, 0.9573, 0.3455], ["O", 0.6598, 0.6835, 0.765], ["O", 0.7576, 0.9175, 0.0245], ["O", 0.2876, 0.2229, 0.2277], ["O", 0.5926, 0.2552, 0.612], ["La", 0.4801, 0.415, 0.5754], ["La", 0.5684, 0.7788, 0.6192], ["Mg", 0.2291, 0.8183, 0.7453], ["O", 0.7253, 0.2203, 0.1744], ["O", 0.0067, 0.325, 0.4655], ["O", 0.3455, 0.1453, 0.4875], ["O", 0.9479, 0.5533, 0.7441], ["O", 0.4506, 0.603, 0.6245], ["La", 0.8041, 0.966, 0.524], ["La", 0.9311, 0.2603, 0.8327], ["La", 0.6639, 0.1214, 0.7476], ["La", 0.7746, 0.8144, 0.8572], ["Mg", 0.255, 0.5908, 0.0842], ["O", 0.8194, 0.9378, 0.3228], ["O", 0.7667, 0.3972, 0.372], ["O", 0.4992, 0.7507, 0.9594], ["O", 0.4727, 0.0458, 0.2786], ["O", 0.2023, 0.7472, 0.0966], ["O", 0.4819, 0.3408, 0.1103], ["O", 0.7892, 0.6709, 0.003], ["O", 0.4003, 0.6051, 0.1794], ["O", 0.5927, 0.9822, 0.5194], ["La", 0.6523, 0.3125, 0.9965], ["La", 0.1345, 0.9109, 0.0032], ["La", 0.3197, 0.9481, 0.5422], ["Mg", 0.3975, 0.3981, 0.9741], ["O", 0.1718, 0.8228, 0.5855], ["O", 0.2264, 0.6485, 0.7432], ["O", 0.8865, 0.8538, 0.6757], ["O", 0.2931, 0.2659, 0.9744], ["O", 0.0419, 0.3845, 0.9502], ["O", 0.0921, 0.2209, 0.6988], ["La", 0.007, 0.7078, 0.6415], ["La", 0.0384, 0.0076, 0.7192], ["O", 0.1873, 0.6696, 0.3621], ["La", 0.8823, 0.2479, 0.3148], ["Mg", 0.9256, 0.2024, 0.5713], ["La", 0.3041, 0.7763, 0.2613], ["Mg", 0.3175, 0.0979, 0.3291], ["O", 0.8537, 0.3433, 0.6518], ["O", 0.2527, 0.0038, 0.7321], ["O", 0.7723, 0.176, 0.4763], ["O", 0.7002, 0.4631, 0.1298]]}, "structure_after_r2scan": {"lattice_angstrom": [[11.823, -0.067, 0.003], [-0.067, 11.9, 0.06], [0.003, 0.06, 11.742]], "sites_fractional": [["La", 0.3727, 0.4161, 0.2676], ["La", 0.8611, 0.0727, 0.0615], ["O", 0.9915, 0.0581, 0.498], ["La", 0.5595, 0.1585, 0.434], ["O", 0.631, 0.9284, 0.7698], ["O", 0.7987, 0.4033, 0.9087], ["O", 0.4998, 0.1393, 0.8847], ["La", 0.7563, 0.5959, 0.4025], ["O", 0.0856, 0.8392, 0.8282], ["La", 0.1271, 0.2932, 0.1073], ["O", 0.3974, 0.8248, 0.7377], ["O", 0.6699, 0.4917, 0.5684], ["La", 0.5878, 0.8737, 0.3401], ["Mg", 0.9653, 0.451, 0.5853], ["O", 0.3195, 0.4413, 0.4583], ["O", 0.3122, 0.3485, 0.7065], ["O", 0.8552, 0.1007, 0.6941], ["O", 0.9729, 0.3867, 0.1972], ["O", 0.6972, 0.7747, 0.4772], ["Mg", 0.7313, 0.3383, 0.53], ["La", 0.4681, 0.9229, 0.892], ["O", 0.3175, 0.0023, 0.0019], ["La", 0.1562, 0.4725, 0.803], ["O", 0.4244, 0.8021, 0.4406], ["La", 0.5844, 0.6204, 0.0881], ["O", 0.537, 0.4612, 0.8891], ["La", 0.0352, 0.9866, 0.318], ["O", 0.7646, 0.171, 0.9129], ["O", 0.0099, 0.1424, 0.2019], ["Mg", 0.658, 0.362, 0.2542], ["La", 0.1933, 0.2996, 0.5405], ["La", 0.0494, 0.5228, 0.3285], ["La", 0.4275, 0.6239, 0.8251], ["La", 0.3093, 0.176, 0.8031], ["O", 0.1955, 0.4659, 0.1832], ["O", 0.9086, 0.62, 0.2387], ["O", 0.656, 0.7219, 0.2404], ["La", 0.8873, 0.5033, 0.0588], ["O", 0.9289, 0.5901, 0.4951], ["O", 0.9927, 0.9121, 0.1335], ["O", 0.5356, 0.3478, 0.3709], ["La", 0.8379, 0.7912, 0.1677], ["La", 0.2706, 0.6252, 0.5436], ["La", 0.7468, 0.5115, 0.7523], ["O", 0.0077, 0.0788, 0.9184], ["O", 0.1294, 0.4859, 0.5974], ["O", 0.299, 0.5207, 0.9439], ["La", 0.4148, 0.1469, 0.0947], ["O", 0.2317, 0.9571, 0.3436], ["O", 0.6625, 0.6845, 0.7642], ["O", 0.7589, 0.9164, 0.0258], ["O", 0.2862, 0.2221, 0.228], ["O", 0.5908, 0.2551, 0.6125], ["La", 0.4805, 0.4142, 0.5785], ["La", 0.5664, 0.7811, 0.6212], ["Mg", 0.2287, 0.8158, 0.7467], ["O", 0.726, 0.2262, 0.1757], ["O", 0.0075, 0.3285, 0.4635], ["O", 0.3443, 0.1431, 0.4882], ["O", 0.9494, 0.5504, 0.7455], ["O", 0.4501, 0.6025, 0.6272], ["La", 0.8051, 0.9671, 0.5228], ["La", 0.9278, 0.2636, 0.8307], ["La", 0.6643, 0.1214, 0.7461], ["La", 0.7739, 0.8151, 0.8575], ["Mg", 0.2608, 0.5903, 0.0873], ["O", 0.8289, 0.9354, 0.3248], ["O", 0.7705, 0.4024, 0.3715], ["O", 0.5033, 0.7499, 0.9623], ["O", 0.4718, 0.0463, 0.2771], ["O", 0.2107, 0.7471, 0.094], ["O", 0.4779, 0.3397, 0.1058], ["O", 0.7927, 0.6737, 0.0043], ["O", 0.404, 0.604, 0.1848], ["O", 0.5936, 0.9832, 0.5167], ["La", 0.6512, 0.312, 0.9965], ["La", 0.1369, 0.9076, 0.002], ["La", 0.3155, 0.9474, 0.5406], ["Mg", 0.398, 0.3944, 0.9667], ["O", 0.1742, 0.8154, 0.5851], ["O", 0.2273, 0.6467, 0.747], ["O", 0.8881, 0.8539, 0.6753], ["O", 0.2893, 0.2646, 0.9711], ["O", 0.0405, 0.3848, 0.949], ["O", 0.0799, 0.2219, 0.693], ["La", 0.0073, 0.707, 0.6467], ["La", 0.0347, 0.0088, 0.7223], ["O", 0.1876, 0.6641, 0.3631], ["La", 0.882, 0.2509, 0.3141], ["Mg", 0.9274, 0.2037, 0.5724], ["La", 0.3008, 0.7751, 0.2649], ["Mg", 0.318, 0.0975, 0.3293], ["O", 0.8515, 0.3431, 0.6508], ["O", 0.2459, 0.0052, 0.726], ["O", 0.7699, 0.1778, 0.4735], ["O", 0.698, 0.4657, 0.1288]]}, "run_times": ["r²SCAN and HSE06 on the channel's crystal in our DFT code (8 atoms): 8 s on 16 vCPUs (Intel Xeon).", "melt, quench and vibrations of the glass with PET-MAD, 6 runs (96 atoms): 672 to 782 s each on 4 vCPUs (Intel Xeon).", "r²SCAN relaxation of the glass in our DFT code, 6 runs (96 atoms): 94 to 1,003 s each on 16 vCPUs (AMD EPYC).", "levels of the glass in our DFT code, once with HSE06 and twice with dielectric-dependent PBE0, 6 runs (96 atoms): 298 to 543 s each on 16 vCPUs (AMD EPYC, Intel Xeon).", "melt and quench of the insulator on the channel with PET-MAD, 10 runs (264 atoms): 1,046 to 1,795 s each on 16 vCPUs (AMD EPYC).", "r²SCAN relaxation of the stack in our DFT code, 10 runs (360 atoms): 270 to 713 s each on 16 vCPUs (AMD EPYC, Intel Xeon)."]}